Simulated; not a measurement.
{"formula": "Ti2Mn2RhIrAl2", "space_group": "P-4m2", "property": "electric field gradients and quadrupole couplings", "method": {"name": "r²SCAN", "program": "dft", "known_error": "These runs use the DFT code's usual PAW data, as the ground state did."}, "notes": ["The gradients are for atoms at rest. Vzz is the tensor's principal value of largest size. A coupling is the size of eQVzz/h, for the isotope's tabulated quadrupole moment Q (Stone, IAEA, INDC(NDS)-0833, 2021). A site's number counts its element's sites in the structure's order.", "Spin–orbit coupling is left out, which can move the gradients at and beside Ir. In our tests it moved some heavy elements' by next to nothing, and Bi's in Bi₂Se₃ by over half.", "The remaining notes are on the crystal's structure and ground state.", "r²SCAN can give a metal moments that are too large, or that the real one lacks, and can choose the wrong order."], "structure": {"cell": {"a": 4.23, "c": 6.183}, "sites": [["Ti", "2g", 0, 0.5, 0.2652], ["Mn", "1a", 0, 0, 0], ["Mn", "1c", 0.5, 0.5, 0.5], ["Rh", "1b", 0.5, 0.5, 0], ["Ir", "1d", 0, 0, 0.5], ["Al", "2g", 0, 0.5, 0.7404]], "relaxed_in": "r²SCAN", "starting_structure": "a calculated one from the Open Quantum Materials Database"}, "values": {"sites": {"Ti": {"Vzz_1e21_V_per_m2": -1.04, "asymmetry": 0.32, "isotope": "49Ti", "quadrupole_coupling_size_MHz": 6.2, "highest_NQR_line_MHz": 1.31}, "Mn1": {"Vzz_1e21_V_per_m2": 3.18, "asymmetry": 0.03, "isotope": "55Mn", "quadrupole_coupling_size_MHz": 25.4, "highest_NQR_line_MHz": 7.61}, "Mn2": {"Vzz_1e21_V_per_m2": -0.24, "asymmetry": 0.54, "isotope": "55Mn", "quadrupole_coupling_size_MHz": 1.95, "highest_NQR_line_MHz": 0.557}, "Rh": {"Vzz_1e21_V_per_m2": -1.27, "asymmetry": 0.61}, "Ir": {"Vzz_1e21_V_per_m2": 5.45, "asymmetry": 0.3, "Vzz_axis": "along c", "isotope": "191Ir", "quadrupole_coupling_size_MHz": 108, "highest_NQR_line_MHz": 54.6}, "Al": {"Vzz_1e21_V_per_m2": -0.27, "asymmetry": 0.08, "isotope": "27Al", "quadrupole_coupling_size_MHz": 0.971, "highest_NQR_line_MHz": 0.291}}}, "ground_state": {"method": "r²SCAN", "program": "dft", "energy_above_hull_meV_per_atom": 25, "magnetic_order": "antiferromagnetic"}, "notes_on_the_results": {"notes": ["By Löwdin's projections in the DFT code, Ir's d orbitals hold 8.01 electrons, and dxy + dx²−y² − (dxz + dyz)/2 − dz² is −0.06, with z along the axis of Vzz. These counts move charge from anions to cations, so they compare only between sites with like neighbours, and to about 0.03 electron. A positive imbalance makes Vzz more positive, but uneven p orbitals, which aren't counted, often outweigh it.", "The gradient at Ir is less sure than the known error says.", "At Ti, Mn1, Mn2, Rh and Al, a coarser mesh of k-points may change the gradient by up to a quarter, or by 0.04 × 10²¹ V/m² where it is small.", "The gradients are those of the magnetic state, whose order, uneven filling of the orbitals or slight distortion can give a site a gradient or an asymmetry that the structure's symmetry forbids. Where it makes a site's atoms differ, the largest is given. Vzz runs from −1.04 to +0.38 at Ti and from −0.27 to +0.12 at Al. An NQR line leaves out the hyperfine field of that order, which would split it."]}, "run_times": {"this_property": ["r²SCAN single point with electric field gradients (16 atoms, 864 k-points, spin-polarised): 4.2 min on 16 vCPUs (Intel Xeon).", "r²SCAN single point with electric field gradients on a coarser k-mesh as a check (16 atoms, 400 k-points, spin-polarised): 6.3 min on 4 vCPUs (Intel Xeon).", "r²SCAN single point (16 atoms, 384 k-points, spin-polarised): 60 s on 16 vCPUs (AMD EPYC).", "Together these used 1.8 vCPU-hours."]}}